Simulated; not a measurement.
{"reaction": "[TiO(H₂O)₅]²⁺ + C₃H₆O₃ ⇌ [Ti(C₃H₅O₃)(OH)(H₂O)₃]²⁺ + 2 H₂O", "what": "Exchange of hydroxide, oxide or water for C₃H₆O₃, to give Ti(IV) with 1 × L-lactate, at a net charge of +2", "ligand": {"name": "L-lactate", "as_a_neutral_molecule": "C₃H₆O₃", "SMILES_without_its_movable_protons,_and_with_its_donors_numbered": "[O-:1][C@@H](C)C([O-:2])=[O:3]"}, "about": "An equilibrium in water at 25 °C and infinite dilution, of the sort that decides what wet etches, cleans and polishes dissolve and keep in solution. A complex here has one central atom, and is given in its lowest form found, with whatever number of bound waters that has. Ions and ligands are crossed to fill series, so many of these species would really precipitate, polymerise or react further, or form too slowly to be seen, and none of that is considered.", "series": ["Exchange of hydroxide, oxide or water for C₃H₆O₃, to give M(IV) with 1 × L-lactate, at a net charge of +2", "Exchange of hydroxide, oxide or water for L, with a charge of 0, to give Ti(IV) with 1 × L, at a net charge of +2", "Exchange of hydroxide, oxide or water for C₃H₆O₃, to give Ti(IV) with n × L-lactate, at a net charge of +2", "Exchange of hydroxide, oxide or water for C₃H₆O₃, to give Ti(IV) with 1 × L-lactate, at a net charge of q"], "method": {"solvent": "There are two models of the water, both inside a continuum. The fuller one gives each solute 12 explicit outer waters, beyond any that are bound to its centre. The other has no outer waters. The continuum has no hydrogen bonds, and hydrates small or highly charged ions too weakly, so without outer waters a reaction that neutralises charge is often too favourable by many powers of ten.", "structures": "The learned potential OrbMol-v2, with a cheap continuum and corrections from DFT, searched the number of bound waters, the donors, the protons' places, the shape and the conformation. The lowest forms were then relaxed in B3LYP-D4 by PySCF, in C-PCM water with SMD's radii, with def2-SVP on H to F, def2-TZVP on heavier atoms (less the main groups' f functions), and diffuse functions on N, chalcogens and halogens. They were ranked by their free energy in ωB97M-V, the main method, less 8 kJ/mol for each bound water, which is our estimate of its gain from outer waters. The lowest was given outer waters, as were any close second and any likely form with one or two more bound waters, which may last only among outer ones. The lowest of those was then taken, by that method and the potential's vibrations, or by DFT's own where those were in doubt. It's used in every method. The model with no outer waters uses the form from which that cluster was begun, which needn't be its own lowest. Except under its clusters, a species is described below as it is with no outer waters.", "outer_waters": "The learned potential searched about 250 arrangements of the outer waters on that form, and B3LYP-D4 relaxed the whole of the likeliest cluster in which the solute keeps its protons and ligands. Its vibrations are from one-sided differences of DFT's forces, less the potential's estimate of their anharmonic error. A solute X has the chemical potential of X(H₂O)₁₂, less that of (H₂O)₁₂ at a twelfth of the liquid's concentration. One minimum so stands for the liquid's many arrangements. Bound waters may come off as it relaxes, which leaves more than 12 outer ones, and those further ones are subtracted at water's own chemical potential. The solute's conformation isn't searched again among the waters, so it may keep an inner hydrogen bond that they would really open. A free ligand, or an ion with only water's ligands, usually has the mean of two or three independent searches. Any CCSD(T) value with outer waters is ωB97M-V's, plus what CCSD(T) changes in the reaction without them, in which each proton is for this counted as H₃O⁺ less H₂O. There is none if a species has another form among the waters.", "free_energies": "All methods share the terms for nuclear motion: a rigid rotor with B3LYP-D4's unscaled harmonic vibrations, from differences of its forces, with Grimme's free-rotor entropy for modes under about 100 cm⁻¹. Small imaginary wavenumbers, which waters' nearly free turns often give, count as real. The terms include the spin's multiplicity and the symmetry number, which for a complex and its clusters is that of its donors on the nearest ideal polyhedron, halved if it's chiral and its ligand isn't. A linear complex has the whole molecule's, if that is larger. Other forms, conformers and orbital degeneracy aren't counted. Solutes are at 1 mol/L, and water is the pure liquid.", "stand_ins": "So it searched again, with a closed-shell element standing in for the centre, for the outer waters of [TiO(H₂O)₅]²⁺, and for the outer waters of [Ti(C₃H₅O₃)(OH)(H₂O)₃]²⁺. DFT relaxed both results with the real element, and the second was taken if it was clearly lower or a new form.", "energies": "Final energies are single points by PySCF, in the def2-TZVPD basis with density fitting, in SMD's continuum of water at 25 °C, with SMD18's radii for Br and I and at least 2 Å for each metal. Elements past Kr have def2's scalar-relativistic core potentials, and there is no other relativity, no spin–orbit coupling and no counterpoise correction. The second continuum is C-PCM, with 1.2 times the van der Waals radii (1.32 Å for H, and at least 2.4 Å for metals) and no surface tensions. The values in a vacuum are on the same structures. There most ions with two or more negative charges don't bind their last electrons, which only the basis holds in. CCSD(T) is a composite estimate of its basis limit in a vacuum, with ωB97M-V's solvation energy added: Hartree–Fock in quadruple zeta, MP2's correlation extrapolated from triple and quadruple zeta (both by PySCF), and Psi4's DLPNO-CCSD(T) less its local MP2 in triple zeta, with its normal cut-offs, but for a tight one on pairs and looser ones on triples. The bases are jun-cc-pV(n+d)Z for H, B to F and Al to Cl, cc-pwCVnZ for the d block, and aug-cc-pwCVnZ less its highest diffuse shell for the heavier p block, with core potentials from Cu on. The d block's outer cores and the heavier p block's d shells are correlated, and other cores are frozen. On 14 small reactions of ours, the local approximation was 0.014 eV (0.6% of their mean size) from canonical CCSD(T) on average, and at most 0.04 eV (3%), and bound every complex a little too weakly. The local approximation can err more for a metal's oxo ions than for other species. On seven such reactions it was within 0.04 eV of canonical CCSD(T) for four, and off by 1.0, 2.2 and 2.3 powers of ten for the rest, the last being for HMnO₄'s pKa with no outer waters, which it puts at −2.0 against the canonical −4.3 (about 50% off).", "water": "With outer waters, a water molecule's chemical potential is the step from (H₂O)₁₂ to (H₂O)₁₃, by the means of about 16 searches of each. Without them, it's that of one molecule in the continuum, at 55.34 mol/L.", "properties": "Charges, spins and Wiberg's bond orders are of ωB97M-V's orbitals in SMD, in intrinsic atomic orbitals that are built on the free atoms' Hartree–Fock orbitals. The frontier levels are that calculation's too, where the lowest empty one is often a diffuse state, and the dipole is about the centre of mass.", "tests": "Of 464 species that were searched again with twice the starts, 13 came out over 14 kJ/mol lower with outer waters, which is 2.5 powers of ten in a constant, and 13 as much higher. The largest fall was 25 kJ/mol. Of 925 searches of outer waters on ions that had several, 1 ended over 25 kJ/mol above their middle one, or the lower of two. Such a stray is left out, but wouldn't be noticed in a complex with a ligand, which nearly always has only one. In 189 reactions with no outer waters, ωB97M-V/def2-QZVPPD was 2.9 kJ/mol from the main method on average (4.2% of their free energies' mean size). In 189 reactions with no outer waters, ωB97M-V by Psi4 was 0.9 kJ/mol from the main method on average (1.3% of their free energies' mean size).", "runs": "The runs below include those on rival forms, whose warnings needn't apply to the forms that are used."}, "results": [{"model": "with 12 outer waters", "equation": "[TiO(H₂O)₅]²⁺ + C₃H₆O₃ ⇌ [Ti(C₃H₅O₃)(OH)(H₂O)₃]²⁺ + 2 H₂O", "known_error": "We found too few measured constants of this sort to check it. As a rough guide, this is the check of our binding constants. Against 553 binding constants that were measured, or follow from measured constants, ωB97M-V's values with 12 outer waters were 2.5 powers of ten off on average (50% of their mean size), with a mean error of +1.8.", "scatter": "Independent searches of one solute's outer waters scatter by about 6 kJ/mol, which here is a standard deviation of about 1.4 in the value.", "log₁₀ K of exchange": {"ωB97M-V": 3.8, "PBE0-D3(BJ)": 5.3, "r²SCAN-D4": 6.5}}, {"model": "with no outer waters", "equation": "[TiO(H₂O)₅]²⁺ + C₃H₆O₃ ⇌ [Ti(C₃H₅O₃)(OH)(H₂O)₃]²⁺ + 2 H₂O", "known_error": "We found too few measured constants of this sort to check it. As a rough guide, this is the check of our binding constants. Against 553 binding constants that were measured, or follow from measured constants, ωB97M-V's values with no outer waters were 9.3 powers of ten off on average (185% of their mean size), with a mean error of +9.3.", "log₁₀ K of exchange": {"ωB97M-V": -0.4, "PBE0-D3(BJ)": 1.0, "r²SCAN-D4": 2.0, "LC-ωPBE-D3(BJ)": -0.6}, "in_another_continuum": {"ωB97M-V in C-PCM": 1.1}}], "free_energy's_parts_kJ_per_mol": {"ωB97M-V energy in a vacuum": -85.4, "ωB97M-V SMD solvation": 99.4, "B3LYP-D4 nuclear motion, with spin and symmetry": -11.8, "total with no outer waters": 2.2, "ωB97M-V change to the model with outer waters": -24.0, "total with 12 outer waters": -21.8}, "species": [{"species": "[TiO(H₂O)₅]²⁺", "spin": "singlet", "coordination_number": 6, "shape": "octahedral", "opposite_each_other": ["H₂O and H₂O", "H₂O and H₂O", "H₂O and O"], "bonds_to_the_centre": [{"donor": "O", "B3LYP-D4_lengths_Å": [1.616], "ωB97M-V_bond_orders": [2.12]}, {"donor": "H₂O", "B3LYP-D4_lengths_Å": [2.069, 2.074, 2.078, 2.078, 2.309], "ωB97M-V_bond_orders": [0.4, 0.4, 0.39, 0.39, 0.18]}], "ωB97M-V_charges_e": {"Ti": 1.46, "H₂O, on average": 0.22, "O": -0.54}, "most_positive_proton": {"on": "O", "ωB97M-V_charge_e": 0.457, "B3LYP-D4_bond_length_Å": 0.972}, "ωB97M-V_levels_eV": {"highest filled": -12.238, "lowest empty": -0.121}, "ωB97M-V_dipole_D": 10.23, "ωB97M-V_SMD_solvation_energy_kJ_per_mol": -983.9, "CCSD_T1_diagnostic": 0.0226, "B3LYP-D4_zero_point_energy_kJ_per_mol": 331.2, "symmetry_number": 4, "searched": {"relaxations by the learned potential": 264, "constitutions ranked by DFT": 16, "forms that DFT began to relax": 6}, "other_forms": [{"form": "[Ti(OH)₂(H₂O)₄]²⁺", "spin": "singlet", "shape": "octahedral", "donors": {"H₂O": 4, "OH": 2}, "free_energy_above_it_with_no_outer_waters_kJ_per_mol": {"ωB97M-V": 10.5, "PBE0-D3(BJ)": 5.5, "r²SCAN-D4": -2.2, "LC-ωPBE-D3(BJ)": 15.5}}, {"form": "[TiO(H₂O)₆]²⁺", "spin": "singlet", "shape": "pentagonal bipyramidal", "donors": {"O": 1, "H₂O": 6}, "free_energy_above_it_with_no_outer_waters_kJ_per_mol": {"ωB97M-V": 32.3, "PBE0-D3(BJ)": 35.7, "r²SCAN-D4": 27.1, "LC-ωPBE-D3(BJ)": 39.4}}], "forms_compared_with_outer_waters": {"about": "Each is from its own search, and as DFT left it. Their free energies are by ωB97M-V and the learned potential's vibrations, and are unsure by about 10 kJ/mol. ", "forms": [{"form": "[TiO(H₂O)₅]²⁺", "spin": "singlet", "shape": "octahedral", "donors": {"H₂O": 5, "O": 1}, "free_energy_kJ_per_mol": 0}, {"form": "[Ti(OH)₂(H₂O)₄]²⁺", "spin": "singlet", "shape": "octahedral", "donors": {"H₂O": 4, "OH": 2}, "free_energy_kJ_per_mol": 2}, {"form": "[TiO(H₂O)₆]²⁺", "spin": "singlet", "shape": "pentagonal bipyramidal", "donors": {"H₂O": 6, "O": 1}, "free_energy_kJ_per_mol": 41}]}, "its_clusters_with_outer_waters": [{"hydrogen_bonds_given_to_the_outer_waters": 9, "hydrogen_bonds_taken_from_them": 2, "ωB97M-V_charge_on_them_e": 0.73, "B3LYP-D4_bonds_to_the_centre_Å": {"O": [1.625], "H₂O": [2.032, 2.038, 2.077, 2.08, 2.508]}, "ωB97M-V_chemical_potential_less_that_with_no_outer_waters_kJ_per_mol": -43.9}, {"hydrogen_bonds_given_to_the_outer_waters": 10, "hydrogen_bonds_taken_from_them": 2, "ωB97M-V_charge_on_them_e": 0.79, "B3LYP-D4_bonds_to_the_centre_Å": {"O": [1.629], "H₂O": [2.034, 2.04, 2.065, 2.065, 2.54]}, "ωB97M-V_chemical_potential_less_that_with_no_outer_waters_kJ_per_mol": -38.7}]}, {"species": "C₃H₆O₃", "spin": "singlet", "the_ligands'_movable_protons_are_on": {"alcohol O": 1, "carboxyl O": 1}, "most_positive_proton": {"on": "O", "ωB97M-V_charge_e": 0.423, "B3LYP-D4_bond_length_Å": 0.983}, "ωB97M-V_most_negative_donor's_charge_e": -0.63, "ωB97M-V_levels_eV": {"highest filled": -10.341, "lowest empty": 0.957}, "ωB97M-V_dipole_D": 5.71, "ωB97M-V_SMD_solvation_energy_kJ_per_mol": -52.0, "CCSD_T1_diagnostic": 0.0137, "B3LYP-D4_zero_point_energy_kJ_per_mol": 247.4, "symmetry_number": 1, "searched": {"relaxations by the learned potential": 132, "constitutions ranked by DFT": 1, "forms that DFT began to relax": 4}, "its_clusters_with_outer_waters": [{"hydrogen_bonds_given_to_the_outer_waters": 2, "hydrogen_bonds_taken_from_them": 3, "ωB97M-V_charge_on_them_e": 0.04, "ωB97M-V_chemical_potential_less_that_with_no_outer_waters_kJ_per_mol": 10.1}, {"hydrogen_bonds_given_to_the_outer_waters": 2, "hydrogen_bonds_taken_from_them": 3, "ωB97M-V_charge_on_them_e": 0.05, "ωB97M-V_chemical_potential_less_that_with_no_outer_waters_kJ_per_mol": 19.7}, {"hydrogen_bonds_given_to_the_outer_waters": 2, "hydrogen_bonds_taken_from_them": 3, "ωB97M-V_charge_on_them_e": 0.04, "ωB97M-V_chemical_potential_less_that_with_no_outer_waters_kJ_per_mol": 4.3}]}, {"species": "[Ti(C₃H₅O₃)(OH)(H₂O)₃]²⁺", "spin": "singlet", "coordination_number": 6, "shape": "distorted octahedral", "opposite_each_other": ["H₂O and H₂O", "H₂O and alcohol O of C₃H₅O₃", "OH and carboxyl O of C₃H₅O₃"], "bonds_to_the_centre": [{"donor": "alcohol O of C₃H₅O₃", "B3LYP-D4_lengths_Å": [1.798], "ωB97M-V_bond_orders": [1.11]}, {"donor": "carboxyl O of C₃H₅O₃", "B3LYP-D4_lengths_Å": [2.169], "ωB97M-V_bond_orders": [0.29]}, {"donor": "OH", "B3LYP-D4_lengths_Å": [1.754], "ωB97M-V_bond_orders": [1.26]}, {"donor": "H₂O", "B3LYP-D4_lengths_Å": [2.066, 2.079, 2.089], "ωB97M-V_bond_orders": [0.4, 0.4, 0.36]}], "ωB97M-V_charges_e": {"Ti": 1.52, "C₃H₅O₃": -0.05, "OH": -0.19, "H₂O, on average": 0.24}, "the_ligands'_movable_protons_are_on": {"carboxyl O": 1}, "most_positive_proton": {"on": "O", "ωB97M-V_charge_e": 0.457, "B3LYP-D4_bond_length_Å": 0.973}, "ωB97M-V_levels_eV": {"highest filled": -11.503, "lowest empty": -0.612}, "ωB97M-V_dipole_D": 10.55, "ωB97M-V_SMD_solvation_energy_kJ_per_mol": -874.9, "CCSD_T1_diagnostic": 0.0226, "B3LYP-D4_zero_point_energy_kJ_per_mol": 452.6, "symmetry_number": 1, "searched": {"relaxations by the learned potential": 176, "constitutions ranked by DFT": 32, "forms that DFT began to relax": 9}, "other_forms": [{"form": "[Ti(C₃H₅O₃)(OH)(H₂O)₄]²⁺", "spin": "singlet", "shape": "octahedral", "donors": {"alcohol O of C₃H₅O₃": 1, "H₂O": 4, "OH": 1}, "the_ligands'_movable_protons_are_on": {"carboxyl O": 1}, "free_energy_above_it_with_no_outer_waters_kJ_per_mol": {"ωB97M-V": 8.6, "PBE0-D3(BJ)": 5.7, "r²SCAN-D4": 4.9, "LC-ωPBE-D3(BJ)": 9.4}}], "B3LYP-D4_harmonic_wavenumbers_cm⁻¹": "50 66 84 93 116 132 150 167 173 193 202 212 225 234 245 252 275 313 326 340 368 370 401 417 448 459 534 560 629 656 660 678 693 757 790 836 952 1058 1115 1122 1199 1291 1308 1372 1429 1440 1491 1575 1578 1586 1657 3048 3050 3149 3152 3652 3717 3719 3723 3782 3797 3798 3799", "B3LYP-D4_atoms_Å": "Ti 0.000 0.000 0.000; O -0.605 1.692 0.068; C -0.382 2.618 1.114; C -1.689 3.222 1.616; C 0.375 1.845 2.176; O 0.649 0.654 1.963; O 0.709 2.479 3.257; H 0.290 3.417 0.750; H -2.351 2.437 2.013; H -2.189 3.733 0.782; H -1.481 3.957 2.407; O -0.684 -0.676 -1.467; O 1.823 0.673 -0.703; O 1.188 -1.641 0.512; O -1.523 -0.854 1.128; H 1.203 1.903 3.877; H -0.965 -1.465 -1.958; H 2.438 0.060 -1.141; H 1.867 1.525 -1.171; H 0.855 -2.535 0.318; H 1.651 -1.686 1.367; H -1.466 -0.861 2.099; H -1.889 -1.712 0.854", "forms_compared_with_outer_waters": {"about": "Each is from its own search, and as DFT left it. Their free energies are by ωB97M-V and the learned potential's vibrations, and are unsure by about 10 kJ/mol. ", "forms": [{"form": "[Ti(C₃H₅O₃)(OH)(H₂O)₃]²⁺", "spin": "singlet", "shape": "octahedral", "donors": {"alcohol O of C₃H₅O₃": 1, "carboxyl O of C₃H₅O₃": 1, "OH": 1, "H₂O": 3}, "the_ligands'_movable_protons_are_on": {"carboxyl O": 1}, "free_energy_kJ_per_mol": 0}, {"form": "[Ti(C₃H₅O₃)(OH)(H₂O)₄]²⁺", "spin": "singlet", "shape": "octahedral", "donors": {"alcohol O of C₃H₅O₃": 1, "H₂O": 4, "OH": 1}, "the_ligands'_movable_protons_are_on": {"carboxyl O": 1}, "free_energy_kJ_per_mol": 10}]}, "its_clusters_with_outer_waters": [{"hydrogen_bonds_given_to_the_outer_waters": 8, "hydrogen_bonds_taken_from_them": 1, "ωB97M-V_charge_on_them_e": 0.79, "B3LYP-D4_bonds_to_the_centre_Å": {"alcohol O of C₃H₅O₃": [1.83], "carboxyl O of C₃H₅O₃": [2.193], "OH": [1.755], "H₂O": [2.044, 2.048, 2.103]}, "ωB97M-V_chemical_potential_less_that_with_no_outer_waters_kJ_per_mol": -72.0}], "the_first_cluster's_B3LYP-D4_atoms_Å": "Ti 0.000 0.000 0.000; O -0.899 1.294 0.929; C -0.535 1.794 2.195; C -1.625 1.555 3.239; C 0.774 1.114 2.560; O 1.189 0.196 1.832; O 1.410 1.543 3.600; H -0.328 2.877 2.114; H -1.816 0.478 3.358; H -2.549 2.053 2.914; H -1.320 1.977 4.208; O -0.967 -0.171 -1.455; O 1.467 1.269 -0.643; O 1.372 -1.482 -0.588; O -0.825 -1.520 1.096; H 2.358 1.145 3.629; H -0.886 -0.831 -2.230; H 2.363 1.190 -0.211; H 1.604 1.422 -1.632; H 0.956 -2.372 -0.758; H 2.241 -1.631 -0.098; H -0.163 -2.069 1.613; H -1.429 -2.189 0.674; O 0.071 -3.720 -1.293; H 0.482 -4.591 -1.397; H -0.743 -3.854 -0.747; O -2.138 -3.683 0.285; H -2.038 -4.139 1.161; H -3.062 -3.783 0.011; O 0.867 -3.153 2.315; H 1.647 -2.744 2.762; H 1.245 -3.634 1.561; O 5.341 -3.578 -0.638; H 4.871 -4.327 -1.039; H 5.839 -3.184 -1.373; O -0.610 -1.939 -3.327; H -0.450 -2.701 -2.723; H 0.299 -1.678 -3.591; O 2.058 -1.108 -3.333; H 2.835 -1.607 -3.625; H 1.990 -1.252 -2.364; O 3.787 0.613 3.372; H 3.947 0.814 2.415; H 4.507 1.028 3.874; O 3.207 -2.097 3.296; H 3.766 -2.627 3.884; H 3.437 -1.155 3.473; O -1.500 -4.618 2.748; H -1.319 -5.564 2.854; H -0.620 -4.183 2.771; O 3.849 0.898 0.611; H 4.630 1.271 0.174; H 3.922 -0.087 0.508; O 1.784 1.586 -3.217; H 2.584 2.086 -3.441; H 1.990 0.643 -3.430; O 3.674 -1.797 0.588; H 4.278 -2.449 0.155; H 3.601 -2.043 1.540"}], "run_times": ["a search by a learned potential (OrbMol-v2, with a cheap continuum), with single points by B3LYP-D4 in C-PCM water in PySCF, 3 runs (3 to 20 atoms): 18 to 161 s each on 8 vCPUs (AMD EPYC, Intel Xeon).", "relaxation of the likeliest forms by B3LYP-D4 in C-PCM water, in PySCF, 3 runs (17 to 29 atoms): 244 to 953 s each on 8 vCPUs (AMD EPYC).", "a search by a learned potential (OrbMol-v2, with a cheap continuum), with single points and forces by B3LYP-D4 in C-PCM water in PySCF, 2 runs (20 to 29 atoms): 174 to 1,463 s each on 8 vCPUs (AMD EPYC, Intel Xeon).", "relaxation of the likeliest forms by B3LYP-D4 in C-PCM water, in PySCF, 2 runs (3 to 12 atoms): 17 to 184 s each on 4 vCPUs (AMD EPYC).", "vibrations by B3LYP-D4 in C-PCM water, in PySCF, 2 runs (3 to 12 atoms): 5 to 168 s each on 4 vCPUs (AMD EPYC).", "def2-TZVPD single points in PySCF, in four functionals in SMD water, and in ωB97M-V also in C-PCM and a vacuum, 13 runs (3 to 26 atoms): 11 to 1,386 s each on 4 vCPUs (AMD EPYC).", "vibrations by B3LYP-D4 in C-PCM water, in PySCF, 6 runs (17 to 26 atoms): 204 to 865 s each on 16 vCPUs (AMD EPYC).", "a search for forms with more bound waters by a learned potential (OrbMol-v2, with a cheap continuum), with single points by B3LYP-D4 in C-PCM water in PySCF, 2 runs (20 to 29 atoms): 55 to 140 s each on 8 vCPUs (AMD EPYC).", "a search of outer waters by a learned potential (OrbMol-v2, with a cheap continuum), 11 runs (48 to 62 atoms): 484 to 1,964 s each on 32 vCPUs (AMD EPYC, Intel Xeon).", "relaxation with outer waters by B3LYP-D4 in C-PCM water, in PySCF, 19 runs (48 to 62 atoms): 517 to 1,819 s each on 16 vCPUs (AMD EPYC, Intel Xeon).", "a search of outer waters by a learned potential (OrbMol-v2, with a cheap continuum), with a closed-shell stand-in for the centre, 8 runs (53 to 62 atoms): 1,383 to 2,131 s each on 32 vCPUs (AMD EPYC, Intel Xeon).", "def2-TZVPD single points in PySCF, in three functionals in SMD water, 9 runs (48 to 56 atoms): 724 to 1,744 s each on 16 vCPUs (AMD EPYC, Intel Xeon).", "vibrations with outer waters by B3LYP-D4 in C-PCM water, in PySCF, 10 runs (48 to 59 atoms): 1,602 to 2,652 s each on 32 vCPUs (AMD EPYC, Intel Xeon).", "def2-TZVPD single points in PySCF, in four functionals in SMD water, and in ωB97M-V also in C-PCM and a vacuum (29 atoms): 1,231 s on 8 vCPUs (AMD EPYC).", "def2-TZVPD single points in PySCF, in three functionals in SMD water, 2 runs (59 to 62 atoms): 1,056 to 1,096 s each on 32 vCPUs (AMD EPYC, Intel Xeon)."]}